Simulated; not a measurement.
{"subject": "rutile GeO₂ with Zr on 4.17% of the Ge sites (1.5×10²¹ cm⁻³)", "series": ["Dopants on 4.17% of the Ge sites of rutile GeO₂ (1.5×10²¹ cm⁻³)", "Zr on Ge in rutile GeO₂"], "host": {"name": "rutile GeO₂", "space_group": "P4_2/mnm", "conventional_vectors_ang": {"a": [4.412, 0.0, 0.0], "b": [0.0, 4.412, 0.0], "c": [0.0, 0.0, 2.87]}, "about": "Its lattice was relaxed beforehand in our DFT code, with r²SCAN.", "conduction_edge_at": "Γ", "valence_edge_at": "Γ"}, "cell": {"about": "One neutral dopant in a periodic cell with the undoped lattice, so the dopants form an ordered array, all of them substitutional, with no pairs, clusters or compensating defects. It doesn't show whether so much can be dissolved, or how much of it would be active in a real sample. In particular, one neutral dopant can't form a negative DX centre by taking another's electron.", "formula": "Ge23O48Zr", "nearest_dopants_apart_ang": 8.8, "vectors_ang": [[0.0, 8.823, 0.0], [-8.823, 0.0, 0.0], [4.412, 4.412, 8.61]]}, "structure": {"method": "r²SCAN in VASP 6.6.1 (our patched build), on a k-mesh of 3×3×3, through Γ, with our own optimiser. PBEsol first relaxed 6 starts with no symmetry in a cell of 72 atoms: the dopant on its site, with its neighbours moved out or in, with a bond broken in either of two ways, and shaken. r²SCAN then relaxed the lowest few there, each with the symmetry that it nearly had, and the best once more with no symmetry and a bond stretched. A form with less symmetry is taken only if it's lower by about 0.03 eV. In r²SCAN, a dopant whose valence differs from the replaced atom's began with a moment, and unless one is given lost it, or was lower without it. A hybrid's own relaxation, which wasn't run, might trap a carrier that this leaves free.", "site": "Ge site, beside 6 O", "point_group": "mmm", "keeps_the_site's_symmetry": true, "dopant's_move_ang": 0.0, "bonds_ang": ["O 2.035", "O 2.035", "O 2.035", "O 2.035", "O 2.036", "O 2.036"], "the_replaced_atom's_bonds_ang": ["O 1.878", "O 1.878", "O 1.878", "O 1.878", "O 1.908", "O 1.908"], "atoms_near_the_dopant_ang": ["Zr 0.000 0.000 0.000", "O -0.901 0.901 1.587", "O -0.901 0.901 -1.587", "O 0.901 -0.901 1.587", "O 0.901 -0.901 -1.587", "O 1.440 1.440 0.000", "O -1.440 -1.440 0.000", "Ge 0.000 0.000 -2.935", "Ge 0.000 0.000 2.936", "O -3.030 1.328 0.000", "O -1.328 3.030 0.000", "O 1.328 -3.030 0.000", "O 3.030 -1.328 0.000", "O 1.362 1.362 -2.872", "O -1.362 -1.362 2.872", "O -1.362 -1.362 -2.872", "O 1.362 1.362 2.872", "Ge -2.222 2.222 1.459", "Ge -2.222 2.222 -1.459", "Ge 2.222 -2.222 1.459", "Ge 2.222 -2.222 -1.459", "Ge 2.246 2.246 1.446", "Ge 2.246 2.246 -1.446", "Ge -2.246 -2.246 1.446", "Ge -2.246 -2.246 -1.446", "O 0.867 3.566 1.436", "O 3.566 0.867 1.436", "O 0.867 3.566 -1.436", "O 3.566 0.867 -1.436", "O -3.566 -0.867 1.436", "O -0.867 -3.566 1.436", "O -3.566 -0.867 -1.436", "O -0.867 -3.566 -1.436"]}, "lattice_strain": {"method": "r²SCAN in VASP 6.6.1 (our patched build): the doped cell's stress, less the undoped cell's and corrected for the plane waves' cutoff and the forces left on its atoms, over the host's stiffness. This is the strain that would free the cell, to first order, averaged over the dopant's orientations. It includes the free carriers' own effect. The bands below are at the undoped lattice, and the gap's further change is the undoped host's under this strain, in r²SCAN.", "known_error": "Against measured lattices, for 17 dopants in Si, Ge, diamond, GaAs, GaSb and two oxides, the median error in the strain over the dopants' density was 0.25 Å³, or 9%, with every sign right, which passed our check. In those oxides, Nb's in SrTiO₃ was 1% too large, and Sn's in In₂O₃ 37% too small. It has no layered host.", "mean_linear_strain_percent": 0.546, "by_axis_percent": {"across c": 0.498, "along c": 0.641}, "linear_strain_over_the_dopants'_density_ang3": 3.66, "gap's_further_change_eV": -0.231}, "bands": {"method": "Each method is a self-consistent run in VASP 6.6.1 (our patched build) on the structure above, with a Gaussian smearing of 0.08 eV and no spin–orbit coupling. Our own script unfolds its orbitals by projecting them on the host's Bloch states. A doped cell's band edge is where most of the weight of the host's edge state has gone, so the dopant's own states may lie in the gap beyond it. Where the dopant splits degenerate states, an edge or valley is the mean of those that fold onto one k-point of the cell. Changes are from the same cell with no dopant, and an edge's own shift is against the mean potential at the cores of the host's atoms beyond the dopant's neighbours. A share on an atom is that of the weight within all the atoms' spheres. Carriers count as free where over half of their orbital (or 35%, if that gives a whole number of them) lies on the host's few states nearest the edge, or nearly all on its nearest dozen, and the edge itself holds some. Two filled orbitals that share one such state evenly count as one. The plane waves reach 430 eV, with the PAW files Ge_d_GW, O_GW and Zr_sv. The array folds host states near the conduction edge onto each other, and the dopant's self-consistent potential mixes them. The scattering potential is the root-mean-square matrix element between those that first become nearly level, about 1.54 eV from the edge and 0.73 Å⁻¹ apart, times the cell's volume. Where a second band is nearly level at the same wavevector, the mean includes the element with it too, which may be zero by symmetry. In the Born approximation the rate of scattering between them goes as its square. It isn't a mobility, and says nothing of scattering between other states. It's left out where the dopant mixes them strongly with further levels. Levels are from the doped cell's valence edge, and their ranges are over the k-points that were run. The dopant's own are the states with over a quarter of their weight on it, within the energies that were looked at.", "known_error": "For 11 isovalent dopants in tetrahedral hosts and In₂O₃, HSE06's change of gap, with the lattice free, always had the measured sign, and a median error of 0.02 eV, or 18% (15 to 34% in the meta-GGAs). It missed our check on the differences between one host's dopants. In our tests on F in ZnO and Al in Si, a cutoff of 620 eV with finer grids moved the meta-GGAs' change of gap, Fermi level and mass by at most 1%. For Al in 54 atoms of Si, a finer k-mesh moved HSE06's by 3%, 1% and under 1%. The array's shape matters. For 147 dopants in two shapes of cell, scaled to one concentration, r²SCAN's change of gap differed by a median of 0.012 eV (28% of it), and for one in ten by over 0.04 eV, or more than its own size.", "HSE06, a screened hybrid": {"k_mesh": "2×2×2, shifted off Γ", "spin": "It was run without spin.", "outcome": "It gives no free carriers.", "undoped_gap_eV": 3.72, "gap_change_eV": 0.235, "conduction_edge": {"shift_eV": 0.23, "weight_kept_percent": 92, "on_the_dopant_percent": 0.4}, "valence_edge": {"shift_eV": -0.005, "weight_kept_percent": 99, "on_the_dopant_percent": 0.1}, "gap_between_the_cell's_filled_and_empty_bands_at_the_k_points_run_eV": 3.956, "conduction_band_at_the_level_that_one_electron_for_each_dopant_would_reach": {"slope_over_the_undoped_band's": 0.92, "with_only_the_seven_nearest_put_down_to_the_array": 0.91, "with_the_array's_own_slowing": 0.89, "weight_kept_percent": 92, "on_the_dopant_percent": 1.7, "mostly_in_its_shell": "d", "on_the_replaced_atom_when_undoped_percent": 2.4}, "scattering_potential_for_electrons_eV_ang3": 20.0, "dopant's_own_levels": [{"shell": "d", "lies": "in the conduction band", "mean_eV": 5.67, "range_eV": [5.61, 5.7], "filled_percent": 0, "on_the_dopant_percent": 65}, {"shell": "d", "lies": "in the conduction band", "mean_eV": 6.46, "range_eV": [6.33, 6.53], "filled_percent": 0, "on_the_dopant_percent": 57}, {"shell": "d", "lies": "in the conduction band", "mean_eV": 6.88, "range_eV": [6.81, 6.93], "filled_percent": 0, "on_the_dopant_percent": 76}], "energies_looked_at_eV": [-1.2, 7.5]}, "r²SCAN, a meta-GGA": {"k_mesh": "4×4×4, shifted off Γ", "spin": "It was run without spin.", "outcome": "It gives no free carriers.", "undoped_gap_eV": 2.453, "gap_change_eV": 0.239, "conduction_edge": {"shift_eV": 0.229, "weight_kept_percent": 92, "on_the_dopant_percent": 0.4}, "valence_edge": {"shift_eV": -0.009, "weight_kept_percent": 99, "on_the_dopant_percent": 0.1}, "gap_between_the_cell's_filled_and_empty_bands_at_the_k_points_run_eV": 2.692, "conduction_band_at_the_level_that_one_electron_for_each_dopant_would_reach": {"slope_over_the_undoped_band's": 0.92, "with_only_the_seven_nearest_put_down_to_the_array": 0.9, "with_the_array's_own_slowing": 0.88, "weight_kept_percent": 91, "on_the_dopant_percent": 1.9, "mostly_in_its_shell": "d", "on_the_replaced_atom_when_undoped_percent": 2.3}, "scattering_potential_for_electrons_eV_ang3": 18.0, "dopant's_own_levels": [{"shell": "d", "lies": "in the conduction band", "mean_eV": 4.35, "range_eV": [4.24, 4.47], "filled_percent": 0, "on_the_dopant_percent": 62}, {"shell": "d", "lies": "in the conduction band", "mean_eV": 5.37, "range_eV": [4.99, 5.58], "filled_percent": 0, "on_the_dopant_percent": 63}], "energies_looked_at_eV": [-1.2, 6.2]}, "TASK, a meta-GGA made for band gaps": {"k_mesh": "4×4×4, shifted off Γ", "spin": "It was run without spin.", "outcome": "It gives no free carriers.", "undoped_gap_eV": 3.386, "gap_change_eV": 0.236, "conduction_edge": {"shift_eV": 0.222, "weight_kept_percent": 92, "on_the_dopant_percent": 0.4}, "valence_edge": {"shift_eV": -0.015, "weight_kept_percent": 98, "on_the_dopant_percent": 0.1}, "gap_between_the_cell's_filled_and_empty_bands_at_the_k_points_run_eV": 3.622, "conduction_band_at_the_level_that_one_electron_for_each_dopant_would_reach": {"slope_over_the_undoped_band's": 0.88, "with_only_the_seven_nearest_put_down_to_the_array": 0.87, "with_the_array's_own_slowing": 0.85, "weight_kept_percent": 87, "on_the_dopant_percent": 4.1, "mostly_in_its_shell": "d", "on_the_replaced_atom_when_undoped_percent": 2.4}, "dopant's_own_levels": [{"shell": "d", "lies": "in the conduction band", "mean_eV": 5.73, "range_eV": [5.03, 6.31], "filled_percent": 0, "on_the_dopant_percent": 64}], "energies_looked_at_eV": [-1.2, 7.1]}, "LAK, a meta-GGA made for gaps and bonding": {"k_mesh": "4×4×4, shifted off Γ", "spin": "It was run without spin.", "outcome": "It gives no free carriers.", "undoped_gap_eV": 2.87, "gap_change_eV": 0.24, "conduction_edge": {"shift_eV": 0.23, "weight_kept_percent": 92, "on_the_dopant_percent": 0.4}, "valence_edge": {"shift_eV": -0.01, "weight_kept_percent": 98, "on_the_dopant_percent": 0.1}, "gap_between_the_cell's_filled_and_empty_bands_at_the_k_points_run_eV": 3.11, "conduction_band_at_the_level_that_one_electron_for_each_dopant_would_reach": {"slope_over_the_undoped_band's": 0.88, "with_only_the_seven_nearest_put_down_to_the_array": 0.87, "with_the_array's_own_slowing": 0.84, "weight_kept_percent": 85, "on_the_dopant_percent": 4.9, "mostly_in_its_shell": "d", "on_the_replaced_atom_when_undoped_percent": 2.4}, "dopant's_own_levels": [{"shell": "d", "lies": "in the conduction band", "mean_eV": 4.54, "range_eV": [4.41, 4.6], "filled_percent": 0, "on_the_dopant_percent": 67}, {"shell": "d", "lies": "in the conduction band", "mean_eV": 5.51, "range_eV": [5.1, 5.76], "filled_percent": 0, "on_the_dopant_percent": 63}], "energies_looked_at_eV": [-1.2, 6.6]}, "agreement": "The methods agree on the number of free carriers. At the undoped lattice the gap widens in HSE06, r²SCAN, TASK and LAK."}, "run_times": ["PBEsol relaxation of a doped cell in VASP, 6 runs (72 atoms): 240 to 568 s each on 8 vCPUs (AMD EPYC, Intel Xeon).", "r²SCAN relaxation of a doped cell in VASP, 3 runs (72 atoms): 742 to 3,746 s each on 32 vCPUs (Intel Xeon).", "r²SCAN stress of the doped cell in VASP (72 atoms): 749 s on 32 vCPUs (Intel Xeon).", "r²SCAN stress of the undoped cell in VASP (72 atoms): 632 s on 32 vCPUs (Intel Xeon).", "r²SCAN bands of the doped cell in VASP (72 atoms): 770 s on 32 vCPUs (AMD EPYC).", "r²SCAN bands of the undoped cell in VASP (72 atoms): 678 s on 32 vCPUs (AMD EPYC).", "TASK bands of the doped cell in VASP (72 atoms): 516 s on 32 vCPUs (AMD EPYC).", "TASK bands of the undoped cell in VASP (72 atoms): 548 s on 32 vCPUs (AMD EPYC).", "LAK bands of the doped cell in VASP (72 atoms): 679 s on 32 vCPUs (AMD EPYC).", "LAK bands of the undoped cell in VASP (72 atoms): 404 s on 32 vCPUs (AMD EPYC).", "HSE06 bands of the doped cell in VASP (72 atoms): 6,813 s on 32 vCPUs (AMD EPYC).", "HSE06 bands of the undoped cell in VASP (72 atoms): 4,300 s on 32 vCPUs (Intel Xeon)."]}